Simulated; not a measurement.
{"formula": "Fr3RbTe2O8", "space_group": "P-3m1", "property": "electric field gradients and quadrupole couplings", "method": {"name": "r²SCAN", "program": "dft", "known_error": "In our tests on 74 crystals, 83 quadrupole couplings of various elements lay typically 10% from the measured ones, and within 25% four times in five, though small ones can be far off."}, "notes": ["The gradients are for atoms at rest. Vzz is the tensor's principal value of largest size. A coupling is the size of eQVzz/h, for the isotope's tabulated quadrupole moment Q (Stone, IAEA, INDC(NDS)-0833, 2021). A site's number counts its element's sites in the structure's order.", "Spin–orbit coupling is left out, which can move the gradients at and beside Te. In our tests it moved some heavy elements' by next to nothing, and Bi's in Bi₂Se₃ by over half.", "We haven't compared a gradient at Fr1 and Fr2 with measurement, so the known error doesn't cover it.", "The remaining notes are on the crystal's structure and ground state.", "Nearly all the compounds of Fr from which the hull is built are copies of like elements' compounds, so a missing competing phase is likelier than usual.", "The gap in r²SCAN is typically 20 to 30% too narrow, by our tests."], "values": {"sites": {"Fr1": {"Vzz_1e21_V_per_m2": -11.7, "asymmetry": 0.0}, "Fr2": {"Vzz_1e21_V_per_m2": -0.139, "asymmetry": 0.0}, "Rb": {"Vzz_1e21_V_per_m2": -2.51, "asymmetry": 0.0, "Vzz_axis": "along c", "isotope": "87Rb", "quadrupole_coupling_size_MHz": 8.09, "highest_NQR_line_MHz": 4.04}, "Te": {"Vzz_1e21_V_per_m2": -3.55, "asymmetry": 0.0}, "O1": {"Vzz_1e21_V_per_m2": 15.3, "asymmetry": 0.0, "isotope": "17O", "quadrupole_coupling_size_MHz": 9.49, "highest_NQR_line_MHz": 2.85}, "O2": {"Vzz_1e21_V_per_m2": 14.2, "asymmetry": 0.01, "isotope": "17O", "quadrupole_coupling_size_MHz": 8.79, "highest_NQR_line_MHz": 2.64}}}, "structure": {"cell": {"a": 6.724, "c": 8.618}, "sites": [["Fr", "1a", 0, 0, 0], ["Fr", "2d", "1/3", "2/3", 0.3338], ["Rb", "1b", 0, 0, 0.5], ["Te", "2d", "1/3", "2/3", 0.7861], ["O", "2d", "1/3", "2/3", -0.0036], ["O", "6i", 0.1873, 0.8127, 0.7084]], "relaxed_in": "r²SCAN", "starting_structure": "a guess, made by putting other elements into another crystal's structure, with its cell estimated from like compounds, by learned potentials and a fit to DFT's volumes"}, "ground_state": {"method": "r²SCAN", "program": "dft", "energy_above_hull_meV_per_atom": 0, "magnetic_order": "none"}, "run_times": {"this_property": ["r²SCAN single point with electric field gradients (14 atoms, 144 k-points): 33 s on 4 vCPUs (Intel Xeon)."]}}